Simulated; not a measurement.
{"formula": "LaBO3", "space_group": "Ama2", "property": "refractive index and optical absorption", "method": {"name": "r²SCAN by independent particles, moved to HSE06's gap, without excitons, local fields, phonons or spin–orbit coupling", "program": "dft", "known_error": "In our tests on 54 crystals with direct gaps over 1.2 eV, it missed the refractive index measured below the gap by 3% on average, while Abbe numbers were about a quarter too high, and absorption near the edge was often only half the measured."}, "notes": ["Local fields, which are strong in a molecule or a molecular ion, would lower the index most along its bonds, and can halve the birefringence. r²SCAN misplaces the f levels of La, so the transitions from or to them are unreliable.", "Coordinates of k are in the reciprocal axes of the conventional cell.", "The remaining notes are on the crystal's structure and ground state.", "The gap in r²SCAN is typically 20 to 30% too narrow, by our tests."], "structure": {"cell": {"a": 8.984, "b": 6.925, "c": 4.432}, "sites": [["La", "4a", 0, 0, 0], ["B", "4b", 0.25, 0.1368, 0.4198], ["O", "4b", 0.25, 0.0669, 0.1298], ["O", "8c", 0.1115, 0.1699, 0.5474]], "relaxed_in": "r²SCAN", "starting_structure": "a calculated one from the Alexandria database"}, "values": {"refractive_index_at_long_wavelengths": 1.77, "electronic_permittivity": 3.13, "refractive_index_at_589_nm": 1.79, "refractive_index_at_589_nm_by_polarisation": {"along a": 1.86, "along b": 1.74, "along c": 1.77}, "birefringence_at_long_wavelengths": 0.108, "birefringence_at_589_nm": 0.113, "abbe_number": 54, "onset_of_direct_absorption_at_1_per_μm_eV": 6.49, "onset_above_band_gap_eV": 0.58, "onset_of_direct_absorption_at_10_per_μm_eV": 6.96, "direct_absorption_at_589_nm_per_μm": 0, "efficiency_of_an_ideal_solar_cell_0.5_μm_thick_by_direct_absorption_percent": 0.0}, "measured": ["Measured on LaBO3 (Pnma): refractive index 1.882 (at 589 nm, greatest principal value).", "Measured on LaBO3 (Pnma): refractive index 1.856 (at 589 nm, middle principal value).", "Measured on LaBO3 (Pnma): refractive index 1.8 (powder, at 589 nm, least principal value, grain immersion in white light).", "Measured on LaBO3 (Pnma): refractive index 1.877 (powder, at 589 nm, middle principal value, grain immersion in white light)."], "ground_state": {"method": "r²SCAN", "program": "dft", "energy_above_hull_meV_per_atom": 82, "magnetic_order": "none"}, "notes_on_the_results": {"notes": ["Every transition is moved up by 1.38 eV, which makes the least direct gap 6.43 eV, as in HSE06. The band gap in HSE06 is 5.91 eV, and without phonons nothing is absorbed between the two.", "The transition across r²SCAN's least direct gap, at a point near k = (0, 0, 0.58), is forbidden or nearly so: its Kane energy 2|p|²/m is under 0.01 eV. No transition at that point up to 3.0 eV higher has a mean Kane energy of 1 eV.", "Some polarisation reaches 1 per μm at 6.45 eV, and at 6.67 eV all of them do, a spread of 0.22 eV. By axis, it is first reached at 6.45 eV along a, 6.56 eV along b and 6.67 eV along c.", "Up to 13 eV, the mean ε₂, smoothed by 0.1 eV, has peaks of 3.3 at 8.6 eV and 4.5 at 10.2 eV.", "The onsets share the error of HSE06's gap. In our tests on crystals other than halides to which it gave 4 to 6 eV, HSE06 missed 14 measured band gaps by 0.4 eV on average, nearly always too narrow, and 28 edges of absorption by as much, either way.", "The remaining notes are on the crystal's structure and ground state.", "The crystal lies 82 meV per atom above another structure of this formula, a measured one (COD 2208746) in space group Pnma."]}, "run_times": {"this_property": ["HSE06 single point with band energies (10 atoms, 63 k-points, bands at 9 k-points): 21 s on 16 vCPUs (Intel Xeon).", "r²SCAN single point with independent-particle optics (10 atoms, 120 k-points, 60-point k-mesh for the optics, 87 bands, k·p interpolation between the k-points): 80 s on 4 vCPUs (Intel Xeon).", "r²SCAN single point with independent-particle optics (10 atoms, 120 k-points, 1 k-point for the optics, 44 empty bands): 36 s on 4 vCPUs (Intel Xeon).", "Together these used 13 vCPU-minutes."]}}